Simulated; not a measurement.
{"formula": "Sc8Ge3SeS4", "space_group": "R-3m", "property": "Bader charges", "method": {"name": "r²SCAN, with Bader's analysis of the density", "program": "our DFT code", "known_error": "In our tests on over 100 crystals, our DFT code's and VASP's mean charges of an element differed by 0.01 e in the median, and by about 0.3 e at most, in perchlorates, where our DFT code's match a calculation with all the electrons."}, "notes": ["A Bader charge is not an oxidation state: in a salt it's usually smaller, and in an alloy it also counts how the atoms share the space.", "Our own script averages the atoms' charges, and gives any maximum of the density on a bond between two like atoms of a non-metal or metalloid to those atoms.", "Electrons between the atoms, as in an electride, count as an atom's unless the density has a maximum there."], "structure": {"cell": {"a": 7.588, "c": 18.641}, "sites": [["Sc", "6c", 0, 0, 0.25], ["Sc", "18h", 0.1629, 0.8371, 0.0832], ["Ge", "9d", 0.5, 0, 0.5], ["Se", "3b", 0, 0, 0.5], ["S", "3a", 0, 0, 0], ["S", "9e", 0.5, 0, 0]], "relaxed_in": "r²SCAN", "starting_structure": "a calculated one from the Alexandria database"}, "values": {"mean_charges_e": {"Sc": 1.64, "Ge": -1.85, "Se": -1.45, "S": -1.52}, "mean_basin_volumes_Å3": {"Sc": 11.1, "Ge": 29.2, "Se": 28.2, "S": 26.2}}, "ground_state": {"method": "r²SCAN", "program": "our DFT code", "energy_above_hull_meV_per_atom": 13, "magnetic_order": "none"}, "run_times": {"this_property": ["Our DFT code, r²SCAN single point with Bader charges (16 atoms, 9×9×9 k-mesh): 22 s on 16 vCPUs (AMD EPYC)."]}}